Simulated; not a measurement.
{"formula": "In6TeO12", "space_group": "R-3", "property": "point defect", "of": {"defect": "O vacancy", "site": ["O", "18f", 0.0221, 0.2207, 0.3962]}, "method": {"name": "r²SCAN supercell at one k-point, searched from several starting structures in PBEsol, corrected for its size, and set against HSE06's band edges", "program": "VASP 6.6.1, with our DFT code for the band edges and the permittivity, and pydefect 0.10.1 for the correction", "known_error": "Seven anion vacancies' levels were 0.6 eV from measured ones on average; formation energies were 0.5 eV off for Schottky and Frenkel pairs, nearly all in halides, and a like calculation of neutral oxygen vacancies was 0.8 eV off."}, "notes": ["The remaining notes are on the crystal's structure and ground state.", "The gap of an oxide of Zn, Cd, In or tetravalent Sn in r²SCAN is often half the real one."], "caution": "Some of these results are doubtful; see the notes after them.", "structure": {"cell": {"a": 9.479, "c": 9.016}, "sites": [["In", "18f", 0.0361, 0.2507, 0.6447], ["Te", "3a", 0, 0, 0], ["O", "18f", 0.0221, 0.2207, 0.3962], ["O", "18f", 0.0272, 0.1839, 0.8842]], "relaxed_in": "r²SCAN", "starting_structure": "a calculated one from the Materials Project"}, "values": {"host_band_gap_eV": 2.87, "stable_charges": [2, 0], "further_charges_may_be_stable": true, "transition_levels": [{"charges": "+2/0", "above_valence_band_eV": 2.79, "below_conduction_band_eV": 0.08}], "formation_energy_with_fermi_level_at_valence_band_top_eV": {"+2": -3.2, "+1": -0.41, "0": 2.37}, "formation_energy_with_fermi_level_in_mid_gap_eV": -0.33, "growth_for_these_energies": {"favours_the_defect": "most", "chemical_potentials_from_elements_at_0_K_eV": {"O": -1.6}, "in_equilibrium_with": ["solid In₂O₃ from the Materials Project", "solid In₂TeO₆ from the Materials Project", "solid In₂(TeO₃)₃ from the Materials Project"]}, "opposite_growth": {"chemical_potentials_from_elements_at_0_K_eV": {"O": -1.1}, "in_equilibrium_with": ["O₂ gas at 1000 K and 1 bar"], "adds_to_formation_energy_eV": 0.5}}, "ground_state": {"method": "r²SCAN", "program": "our DFT code", "energy_above_hull_meV_per_atom": 4, "magnetic_order": "none"}, "notes_on_the_results": {"notes": ["Charges from +2 to 0 were calculated, in a supercell of 76 atoms whose images lie 9.5 Å apart. There, at one mean-value k-point, away from Γ, VASP relaxed eight defect structures with PBEsol, and then, with r²SCAN, the best at each charge that the defect held. A relaxation stops, often at its first step in the second functional, once it is predicted to gain under 4 meV more in the first or 8 meV in the second, and that gain is counted. One that runs out of steps may have up to 50 meV left. The size correction (after Kumagai and Oba) uses a static permittivity of 14.0 to 15.0 by axis. Of two sites it is on the one that is lowest at a charge of +2, by 0.43 eV in PBEsol. Its other charges were started only there, and on another site its levels may differ.", "Aligned by the mean electrostatic potential, HSE06's valence-band top lies 0.75 eV below r²SCAN's, and its conduction-band bottom 0.21 eV above r²SCAN's, whose gap is 1.90 eV with the supercell's settings. These values leave out spin–orbit coupling, which hardly changes the ground state's gap. Unless it is said below, a deep level stays put while those edges move, so its depth changes by that edge's shift.", "The level (+2/0) takes more than one electron at once, but there the charge +1 lies 0.00 eV higher, so near that a negative U isn't shown.", "At a charge of +2, its 4 nearest In (at first 2.08 to 2.25 Å away) move about 0.2 Å outwards. At a charge of 0, its 4 nearest In (at first 2.08 to 2.25 Å away) move by up to 0.2 Å outwards and 0.2 Å inwards.", "These energies put the crystal 4 meV per atom above its competing phases of other formulas, which is within the functional's error, so it is taken as level with them, which narrows the chemical potentials' range or fixes them.", "No run was made at a negative charge, since the search stops where PBEsol shows no level of the defect's own for more electrons, so such a state isn't ruled out.", "O₂ is taken as no richer than at 1000 K and 1 bar, and all else is at 0 K. With the Fermi level less than 1.60 eV above the valence-band top its energy is below zero, so it would form until it had pushed the Fermi level back.", "HSE06 often makes so wide a gap too narrow, by a few tenths of an eV or, in the widest, by over 2 eV, so levels may lie further from one edge or both than is given, and one just inside the true gap may be missed. The edges' error also passes into the formation energies of charged states, and of those with a shallow or localised carrier."]}, "run_times": {"this_property": ["Our DFT code, HSE06 single point with band energies (19 atoms, 54 k-points, bands at 2 k-points): 71 s on 16 vCPUs (AMD EPYC).", "Our DFT code, r²SCAN single point with band energies (19 atoms, 100 k-points, bands at 4 k-points): 13 s on 4 vCPUs (AMD EPYC).", "Our DFT code, r²SCAN DFPT Γ-point phonons, permittivity and Born charges with their ground state (19 atoms, 81 k-points, further k-points of its own for the field's response): 58 s on 16 vCPUs (AMD EPYC).", "pydefect, finite-size charge corrections, 7 runs: 2 to 3 s each on 4 vCPUs, summing to 16 s.", "Its runs, timed or not, include those on the perfect crystal, and any on an element, but not those behind its hull of competing phases."]}}